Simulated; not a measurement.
{"reaction": "TeH(NHtBu) → TeH(NH2) + Me2C=CH2", "what": "Loss of an alkene from NHtBu in (tert-butylamido)hydridotellurium, in the gas", "ligands": {"NHtBu": "tert-butylamido", "NH2": "amido"}, "about": "Each species is calculated as one uncharged molecule in vacuum, in its lowest form found, whatever its form in a real solid, liquid or vapour. Molecules are chosen to fill series, and some have never been made.", "series": ["Loss of an alkene from NHtBu in MH(NHtBu), in the gas", "Loss of an alkene from X in TeHX, in the gas"], "method": {"program": "The DFT code, in Gaussian basis sets, with all electrons and scalar relativity (X2C).", "structures": "Shapes, conformers and spins were searched with the learned potential OrbMol-v2. The lowest few of each spin were then relaxed in PBE0-D3(BJ), which also gave the harmonic vibrations. That used x2c-TZVPPall on C and H, and the energies' basis on other atoms.", "energies": "Single points on those structures, each with a search for lower electronic states, in x2c-TZVPPall (quadruple zeta from K on) with added diffuse functions, and with no counterpoise correction. Open shells are unrestricted, and so is a singlet where that lowers it. Each species has the spin that is lowest in ωB97M-V, which is the main method. ωB97M(2) is a double hybrid.", "CCSD(T)": "On restricted Hartree–Fock orbitals, in x2c-TZVPPall, plus MP2's change on going to x2c-QZVPPall with added diffuse functions. Hf to Hg instead have cc-pwCVTZ-PP and cc-pwCVQZ-PP, with core potentials. The valence is correlated, with any shells just under it, and the rest is frozen. It isn't extrapolated to a complete basis.", "thermal_terms": "An ideal gas at 1 bar, of rigid rotors with PBE0-D3(BJ)'s unscaled harmonic vibrations. The entropy of modes under about 100 cm⁻¹ is damped by Grimme's formula. Only one conformer counts, so entropies and free energies of floppy molecules are rough. All the methods share these terms, and the spin–orbit shift.", "charges_and_bond_orders": "Intrinsic charges and spin populations come from the DFT code's own form of intrinsic atomic orbitals, and bond orders are Wiberg–Mayer indices in similar orbitals.", "spin_orbit_coupling": "Its shift is that of self-consistent two-component PBE0, in a triple-zeta basis with spin–orbit core potentials on heavy atoms. A light degenerate radical has its first-order lowering instead, and a free F, Cl or Br atom has its hydride's shift plus that lowering (an atom's from the DFT code's built-in PBE atom)."}, "check_against_measurements": "This kind of step is unchecked, as the check had no such case. On 16 measured enthalpies of reductive elimination (of H2, CH4, SiH4 or a halogen, mostly from groups 13 and 14), ωB97M-V is off by a mean of 11 kJ/mol (3.7%), and passes the marks that were set beforehand.", "check_of_the_search": "Of 139 random reactions that were searched again, with 2.5 times the effort and other random starts, 0 of 263 species and 2 of 32 saddles came out over 4 kJ/mol lower. The largest fall in a barrier was 41 kJ/mol (13%). The reaction enthalpies moved by a mean of 0.1 kJ/mol (0.04%). That leaves out 1 whose repeat hadn't ended.", "products_less_reactants": {"enthalpy_at_298_K_kJ_per_mol": {"ωB97M-V": 70.0, "PBE0-D3(BJ)": 77.2, "r²SCAN-D4": 70.1, "ωB97M(2)": 75.1, "CCSD(T)": 72.9}, "agreement": "The 5 values agree on its sign. They span 7 kJ/mol, or 10% of ωB97M-V's.", "its_parts_kJ_per_mol": {"ωB97M-V electronic energy": 78.7, "spin–orbit shift": -0.1, "PBE0-D3(BJ) zero-point energy": -11.8, "heating to 298 K": 3.2}, "PBE0-D3(BJ)_entropy_at_298_K_J_per_mol_K": 173, "ωB97M-V_Gibbs_energy_at_1_bar_kJ_per_mol": {"298 K": 18, "500 K": -17, "700 K": -52}, "D3(BJ)_dispersion's_part_of_PBE0's_value_kJ_per_mol": 16.3}, "barrier": {"path": "One step, in the reactant's spin, in which a hydrogen moves from the alkyl group's second carbon to the ligand's donor atom, whose bond to that group breaks. No other mechanism was searched, and one may be faster.", "no_result": "In 48 tries the learned potential OrbMol-v2 found no saddle point that joins these reactants and products. That doesn't show that there is none."}, "species": [{"species": "TeH(NHtBu)", "name": "(tert-butylamido)hydridotellurium", "formula": "C4H11NTe", "spin": "singlet", "starts_relaxed": {"by the learned potential": 32, "by DFT, until clearly higher": 2}, "in_PBE0-D3(BJ)": {"bonds_to_the_centre": [{"ligand": "H", "count": 1, "distances_Å": {"Te–H": 1.675}, "bond_order": 0.94, "relaxed_force_constant_N_per_m": 248, "ligand's_intrinsic_charge_e": -0.06}, {"ligand": "NHtBu", "count": 1, "distances_Å": {"Te–N": 2.014}, "bond_order": 0.94, "relaxed_force_constant_N_per_m": 249, "ligand's_intrinsic_charge_e": -0.26}], "angles_degrees": {"H–Te–N": [100]}, "centre's_charge_e": {"intrinsic": 0.32, "Bader": 0.66}, "dipole_moment_D": 1.36, "highest_filled_level_eV": -6.2, "orbital_gap_eV": 5.33, "zero_point_energy_kJ_per_mol": 380.1, "entropy_at_298_K_J_per_mol_K": 386, "strongest_harmonic_infrared_bands_[cm⁻¹,km/mol]": [[538, 46], [1246, 59], [2060, 87], [3041, 46], [3119, 52]], "atoms_Å": "Te 0.000 0.000 0.000; H 0.107 -1.513 0.712; C -0.305 -2.723 -2.199; C -0.651 -1.320 -2.688; C -1.798 -1.393 -3.691; C 0.563 -0.680 -3.343; N -1.130 -0.443 -1.607; H -1.168 -3.189 -1.716; H 0.005 -3.361 -3.029; H 0.515 -2.691 -1.478; H -1.517 -2.005 -4.549; H -2.685 -1.842 -3.236; H -2.059 -0.394 -4.043; H 0.313 0.314 -3.717; H 0.908 -1.292 -4.178; H 1.385 -0.583 -2.632; H -2.049 -0.728 -1.297"}}, {"species": "TeH(NH2)", "name": "amidohydridotellurium", "formula": "H3NTe", "spin": "singlet", "starts_relaxed": {"by the learned potential": 24, "by DFT, until clearly higher": 4}, "in_PBE0-D3(BJ)": {"bonds_to_the_centre": [{"ligand": "H", "count": 1, "distances_Å": {"Te–H": 1.673}, "bond_order": 0.95, "relaxed_force_constant_N_per_m": 252, "ligand's_intrinsic_charge_e": -0.05}, {"ligand": "NH2", "count": 1, "distances_Å": {"Te–N": 2.02}, "bond_order": 0.95, "relaxed_force_constant_N_per_m": 248, "ligand's_intrinsic_charge_e": -0.28}], "angles_degrees": {"H–Te–N": [99]}, "centre's_charge_e": {"intrinsic": 0.33, "Bader": 0.67}, "dipole_moment_D": 1.32, "highest_filled_level_eV": -6.33, "orbital_gap_eV": 5.11, "zero_point_energy_kJ_per_mol": 85.0, "entropy_at_298_K_J_per_mol_K": 269, "strongest_harmonic_infrared_bands_[cm⁻¹,km/mol]": [[398, 19], [536, 82], [782, 50], [2074, 89], [3655, 30]], "atoms_Å": "Te 0.000 0.000 0.000; H -1.017 -0.160 -1.319; N 1.218 -1.578 -0.325; H 1.702 -1.490 -1.207; H 0.702 -2.447 -0.318"}}, {"species": "Me2C=CH2", "name": "isobutene", "formula": "C4H8", "smiles": "C=C(C)C", "spin": "singlet"}], "run_times": ["search over shapes, conformers and spins, with the learned potential OrbMol-v2, 3 runs (5 to 17 atoms): 18 to 128 s each on 4 vCPUs (AMD EPYC, Intel Xeon).", "PBE0-D3(BJ) relaxations and vibrations, in the DFT code (17 atoms): 157 s on 8 vCPUs (AMD EPYC).", "single points in four functionals, with PBE0's charges and bond orders, in the DFT code (17 atoms): 128 s on 8 vCPUs (AMD EPYC).", "PBE0-D3(BJ) relaxations and vibrations, in the DFT code, 2 runs (5 to 12 atoms): 16 to 123 s each on 4 vCPUs (AMD EPYC).", "single points in four functionals, with PBE0's charges and bond orders, in the DFT code, 2 runs (5 to 12 atoms): 52 to 53 s each on 4 vCPUs (AMD EPYC).", "PBE0 single points without and with spin–orbit coupling, in the DFT code, 3 runs (5 to 17 atoms): 4 to 18 s each on 4 vCPUs (AMD EPYC).", "CCSD(T) in a triple-zeta basis, and MP2 in a quadruple-zeta one, in the DFT code (17 atoms): 215 s on 16 vCPUs (AMD EPYC).", "CCSD(T) in a triple-zeta basis, and MP2 in a quadruple-zeta one, in the DFT code, 2 runs (5 to 12 atoms): 11 to 16 s each on 8 vCPUs (AMD EPYC).", "search for the saddle point, with the learned potential OrbMol-v2 (17 atoms): 595 s on 4 vCPUs (AMD EPYC)."]}